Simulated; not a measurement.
{"fragment": "AlI", "formula": "AlI", "face": "Mo(110)", "about": "Part of a network of reactions for the thermal atomic layer deposition of Mo on itself. The slab was cut from the crystal at rev-vdW-DF2's lattice (a = 3.149 Å), and is 6.7 Å thick, with its lowest 50% of atoms held. In rev-vdW-DF2's tests of this slab with Cl, CO and an adatom, a finer k-mesh than the energies' moved an energy of adsorption by up to 0.03 eV (1.5%), a wider cell (where the site was the same) by 0.02 eV (0.8%), and more held layers by 0.02 eV (0.9%), where the percentages are of those energies' mean size. ", "method": "Plane-wave PAW DFT. rev-vdW-DF2 made the structures and vibrations, from starts that learned potentials proposed, and r²SCAN+rVV10, optB88-vdW and RPBE are single points on those structures. optB88-vdW is close kin to rev-vdW-DF2, so their agreement shows little, and RPBE has no dispersion, so it binds large fragments too weakly. A star marks what is adsorbed. Each fragment is alone in its cell on a clean face, where a film that grows is crowded and rough. Energies are electronic, with no zero-point energy unless they say so. The slab is Mo64, with its lowest 32 atoms held, in a cell of 1.12 nm² by 25 Å, with a dipole correction. Its k-mesh is 2×2 shifted for structures and 3×3 for energies, which are extrapolated from a Gaussian smearing of 0.2 eV. Each energy had a search for lower electronic states. rev-vdW-DF2's also tested for a magnet, and the other methods have spin only where it found one. Free molecules and solids were relaxed in rev-vdW-DF2 too, in cells and meshes of their own, and each method has one cutoff for them and the slab. Atoms count as bonded within 1.22 times the sum of their covalent radii plus 0.1 Å, and hollows of different stacking aren't told apart. Wavenumbers are with the slab held still, so by the reduced mass the stretch of a bond to one of its atoms is too low, by up to about half where that atom is much the lighter.", "search": "The learned potential PET-MAD relaxed 40 starts, which were made by docking it at random sites. It then tried 16 changes to the lowest. Another learned potential relaxed 48 more starts. DFT relaxed 2 of the proposed structures.", "known_errors": ["Against 9 binding energies of H, O and small molecules on Ru, Rh and Ir, derived from measurements, the mean absolute error was 0.33 eV (29% of the mean size) in rev-vdW-DF2, 0.49 (43%) in r²SCAN+rVV10, 0.33 (29%) in optB88-vdW and 0.29 (25%) in RPBE. In rev-vdW-DF2, all of them were too strong. RPBE's error is mostly that of NH₃ and two alkanes, which it binds too weakly or not at all. In rev-vdW-DF2, 7 differences between them of over 0.2 eV (0.61 on average) were 25% off, and 100% had the right sign. So rev-vdW-DF2 missed our pass mark (0.2 eV and 25%, with differences under 50% off and 85% right in sign). Trends between faces are barely tested. No measured case had a halogen, a precursor or a large ligand, or was on Mo or a compound.", "In all 26 whole reactions that were checked against tabulated enthalpies (of metal halides, carbonyls and RuO₄), all four methods put the way from the gaseous precursor to the film too far uphill, by a mean 1.6 to 1.9 eV a molecule (47% to 57% of the mean size). Their spread doesn't show this error, and how it's shared among the steps is unknown.", "A random 75 early fragments were searched again, about three times as hard and from another seed. In rev-vdW-DF2 that found a state over 0.1 eV lower (3% of a mean formation energy) in 6 of them, by at most 0.8 eV. The larger ones among them had had about 50 to 65 starts on PET-MAD, where later ones have 112."], "first_starts_that_became_something_else_on_PET-MAD": {"Al* + I*": 29}, "adsorption_energy_eV": {"reaction": "AlI(g) → AlI*", "rev-vdW-DF2": -3.2, "r²SCAN+rVV10": -3.66, "optB88-vdW": -3.08, "RPBE": -2.39, "range": "1.27 eV, 41% of their mean size (0.58 eV without RPBE)", "signs": "agree"}, "formation_energy_eV": {"reaction": "Al(solid) + HI(g) → AlI* + 0.5 H2(g)", "rev-vdW-DF2": -2.71, "r²SCAN+rVV10": -2.81, "optB88-vdW": -2.76, "RPBE": -1.98, "range": "0.83 eV, 32% of their mean size (0.10 eV without RPBE)", "signs": "agree"}, "desorption": {"about": "Whole, by detailed balance with an ideal gas, assuming that every collision sticks with no barrier, on 15 sites a nm². It may react sooner. The adsorbate's atoms vibrate harmonically on a rigid slab, with imaginary modes and those under 50 cm⁻¹ raised to that, which understates the entropy of what is loosely bound.", "°C": [200, 300, 400], "rev-vdW-DF2_zero_point_change_on_adsorbing_eV": 0.03, "free_energy_of_adsorption_at_10_Pa_eV": {"rev-vdW-DF2": [-1.98, -1.74, -1.5], "r²SCAN+rVV10": [-2.44, -2.2, -1.96], "optB88-vdW": [-1.86, -1.61, -1.37], "RPBE": [-1.17, -0.93, -0.69]}, "log10_rate_constant_per_s": {"rev-vdW-DF2": [-17.3, -11.5, -7.5], "r²SCAN+rVV10": [-22.2, -15.6, -10.9], "optB88-vdW": [-16.0, -10.4, -6.5], "RPBE": [-8.6, -4.4, -1.4], "range": [13.6, 11.2, 9.5], "range_without_RPBE": [6.2, 5.2, 4.4]}}, "in_rev-vdW-DF2": {"bonded": "Al to 3 Mo; I to 3 Mo", "bonds_to_the_slab_Å": {"Al1–Mo(s)": [2.56, 2.73, 2.78], "I2–Mo(s)": [2.84, 2.88, 2.98]}, "own_bonds_Å": {"Al1–I2": 3.04}, "bader_charge_e": 0.03, "bader_charges_e": {"Al1": 0.48, "I2": -0.45}, "work_function_eV": {"clean": 4.84, "with_it": 4.45}, "d_band_centre_of_the_bonded_atoms_when_clean_eV": -0.21, "largest_move_of_a_slab_atom_Å": 0.09, "wavenumbers_cm-1": "42 64 99 125 160 249", "poses_and_their_eV_above_it_on_the_structures_mesh": [["Al to 3 Mo; I to 3 Mo", 0.0], ["Al to 4 Mo", 0.38]], "structure_Å": "Al1 0.00 0.00 2.07; I2 3.01 0.23 2.36; Mo(s) -1.29 1.29 0.04; Mo(s) -0.38 -1.42 -0.02; Mo(s) 1.44 1.29 0.07; Mo(s) 4.22 1.24 0.00; Mo(s) 2.36 -1.36 0.05"}, "run_times": ["a search for a fragment's poses with the learned potential PET-MAD (66 atoms): 95 s on 16 vCPUs (AMD EPYC).", "relaxations with a learned potential, and not DFT (66 atoms): 4 s on one shared H100.", "rev-vdW-DF2 relaxation of a slab, 3 runs (64 to 66 atoms): 29 to 88 s each on 16 vCPUs (AMD EPYC, Intel Xeon).", "rev-vdW-DF2 single point on a slab, with a search for lower electronic states, 3 runs (64 to 66 atoms): 20 to 1,075 s each on 16 vCPUs (AMD EPYC, Intel Xeon).", "r²SCAN+rVV10 single point on a slab, with a search for lower electronic states, 2 runs (64 to 66 atoms): 166 to 364 s each on 16 vCPUs (AMD EPYC, Intel Xeon).", "optB88-vdW single point on a slab, with a search for lower electronic states, 2 runs (64 to 66 atoms): 41 to 73 s each on 16 vCPUs (AMD EPYC, Intel Xeon).", "RPBE single point on a slab, with a search for lower electronic states, 2 runs (64 to 66 atoms): 45 to 50 s each on 16 vCPUs (AMD EPYC).", "rev-vdW-DF2 force constants of an adsorbate by finite differences in the DFT code (66 atoms): 149 s on 16 vCPUs (AMD EPYC)."]}